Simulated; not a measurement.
{"formula": "CrNb3S6", "space_group": "P6_322", "property": "magnetic moments under pressure", "method": {"name": "r²SCAN, from cells of slightly less and more volume with the shape and atoms relaxed, at 0 K", "program": "dft", "known_error": "In our tests of r²SCAN on three strongly magnetic metals, the net moment's fall with pressure was within 12% of the measured one in two of them, but three times too small in YFe₂, and in 29 crystals whose d ln m/d ln V was 1 or more, another meta-GGA found no magnetic order in half, and typically differed by a factor of two in the rest."}, "notes": ["The remaining notes are on the crystal's structure and ground state.", "Without a U, r²SCAN can turn an insulating sulfide or selenide with moments into a metal, as r²SCAN did GaV₄S₈ in our tests, though most such metals had no gap in HSE06 either.", "r²SCAN can give a metal moments that are too large, or that the real one lacks, and can choose the wrong order."], "values": {"log_moment_slope_with_log_volume": 0.92, "hydrostatic_bulk_modulus_GPa": 87.1}, "structure": {"cell": {"a": 5.786, "c": 12.206}, "sites": [["Cr", "2c", "1/3", "2/3", 0.25], ["Nb", "2a", 0, 0, 0], ["Nb", "4f", "1/3", "2/3", 0.5036], ["S", "12i", 0.0035, 0.3349, 0.1288]], "relaxed_in": "r²SCAN", "starting_structure": "a calculated one from the Materials Project"}, "ground_state": {"method": "r²SCAN", "program": "dft", "energy_above_hull_meV_per_atom": 0, "magnetic_order": "ferromagnetic"}, "notes_on_the_results": {"notes": ["With 2% less and more volume (steps of 0.02 in ln V), and the shape and atoms relaxed, in the same magnetic order, the pressure changes by +1.84 and −1.65 GPa, which is a bulk modulus of 87.1 GPa. Each 1% of volume changes a by 0.25% and c by 0.49%.", "The integral of the spin density's size, which is 0.39 μB per atom, changes by −1.74% when squeezed and by +1.94% when stretched, so d ln m/d ln V is 0.92. The net moment changes by −0.008 and +0.009 μB per formula unit."]}, "run_times": {"this_property": ["r²SCAN relaxation in a fixed cell, 5 runs (20 atoms, 324 k-points, spin-polarised): from 32 s (1 step) to 73 s (4 steps) on 16 vCPUs (AMD EPYC), summing to 4.3 min."]}}